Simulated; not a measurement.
{"material": "amorphous SiO₂/largely crystalline HfO₂ with an oxide layer of 75% Li and 25% Sr", "family": "dipole layers between amorphous silica and largely crystalline hafnia", "design": {"dopant": "Sr", "codopant": "Li", "share": 75}, "added_cations_1e14_per_cm2": {"Li": 5.44, "Sr": 1.81}, "method": "Learned potentials made this structure. NEP89 quenched the two films, and PET-MAD relaxed them, and then, with every mass set to 25 u, melted the middle of the stack at 5000 K, held it at 3200 K for 4.5 ps, cooled it to 1400 K in 9 ps and then to 100 K, and relaxed it. r²SCAN at 500 eV (PAW, Γ point, dipole correction) then relaxed it for up to 12 steps, towards 0.12 eV/Å. Atoms tagged 0 stayed where the potentials put them, and those tagged 2 moved as one body. The undoped stacks' and crystalline oxides' values were calculated beforehand in the DFT code, with the same PAW files. A threshold shift is the vacuum step of a blank, which is the same stack with a layer of HfO₂, less this stack's.", "check_against_measurements": "This method missed its check: for six elements, differences between mean shifts were 0.32 V off, where 0.25 was allowed and predicting no change gives 0.44. That supports a large change's direction, and not its size. The other quantities are unchecked. No measured shift was compared for Li. Measured with Sr alone, in other stacks: the most negative of five caps of unknown dose (Kirsch et al., Applied Physics Letters, 2008), whose shifts were 0.25 to 0.6 V in size (Sivasubramani et al., VLSI Symposium 2007).", "limits": "There is no silicon channel, gate metal or fixed charge, and the layer was put at the interface by hand. The potentials have no explicit long-range electrostatics. PET-MAD's energies favour large dipoles more than r²SCAN's do, so it probably exaggerates differences between layers. The slab's free faces can set its gap. The melt's height is fixed by an assumed volume for each oxide, which the added thickness mostly repeats.", "note": "This is one small glass. Its step scatters from glass to glass by 0.6 to 1.2 V, depending on the layer, so only the mean of many is a prediction. A state's shares are as the DFT code divides it among the atoms, and another division would give other shares.", "zero_of_the_shifts": "The blank only adds HfO₂ to HfO₂, which should shift nothing, yet its vacuum step lies 0.26 ± 0.05 V from that of the stack with no layer, for an unknown cause. So the zero of these shifts is unsure by about that much, and those from the blank were mostly more negative than the measured ones.", "threshold_shift_of_all_cells_V": {"mean": -1.035, "standard_error": 0.076, "cells": 128, "mean_from_the_stack_with_no_layer": -0.77}, "r2SCAN": {"vacuum_step_hafnia_less_silica_eV": 0.756, "slab_gap_eV": 3.597, "highest_filled_state_shares": {"O": 0.95, "Si": 0.0, "Hf": 0.05, "Sr": 0.0, "Li": 0.0}, "lowest_empty_state_shares": {"O": 0.68, "Si": 0.23, "Hf": 0.01, "Sr": 0.01, "Li": 0.07}, "threshold_shift_V": -2.651, "largest_force_left_eV_per_angstrom": 0.078, "dopants": {"Li": {"effective_coordination_number": 2.92, "oxygen_bond_angstrom": 1.935, "share_of_its_oxygens_on_Si": 0.58, "share_of_its_oxygens_on_Hf": 0.58}, "Sr": {"effective_coordination_number": 6.49, "oxygen_bond_angstrom": 2.576, "share_of_its_oxygens_on_Si": 0.86, "share_of_its_oxygens_on_Hf": 0.43}}, "Si_O_Si_bridges": 41, "oxygens_on_one_Si": 14, "O_O_bonds": 0}, "structure_from_the_learned_potentials": {"cell_angstrom": [10.5, 10.5, 28.0], "elements": "O O O O Si Si O Si Si Si Si O O Si O O O O Si O O O Si O O O Si Si O Si Si Si Si O O O O Si O O O Si O Si O O O O Si O O O O O O Si Si O Si O O O O O Si O O O O Si O O Hf O O O O O O O O O O O O O O Hf O Hf O Hf O O Hf O O O O O Hf Hf O Hf O O O O O Hf O Hf Hf Hf O Hf O Hf O Hf O O O O O O Hf Hf Hf O Hf O O O Hf Hf Hf O O O O Hf Hf O O Sr Li O Li O O Li Li Li O Li Sr", "tags": "1110011010111111010010010010010001010111011110111000001101001110101001011121111211222112221122121211212122222221122212121212111222121121211211121111111111111", "positions_angstrom": [[4.48, 8.215, 12.721], [9.759, 3.564, 16.697], [8.852, 5.119, 14.769], [1.158, 9.436, 7.327], [10.282, 9.322, 8.133], [8.229, 7.986, 12.526], [1.427, 3.685, 10.935], [3.871, 9.848, 6.641], [9.433, 5.466, 13.329], [7.702, 5.45, 6.592], [3.66, 0.293, 9.483], [3.426, 7.092, 10.46], [0.87, 6.264, 10.767], [7.142, 6.211, 18.026], [6.942, 7.296, 13.274], [8.434, 4.841, 12.224], [6.388, 6.367, 6.393], [1.141, 2.093, 13.024], [8.786, 3.986, 8.986], [4.925, 8.612, 6.471], [10.23, 4.59, 9.188], [4.45, 1.598, 8.962], [5.206, 7.167, 7.154], [8.392, 7.851, 10.904], [5.641, 7.363, 8.719], [8.546, 9.056, 5.553], [5.487, 6.859, 12.749], [4.771, 2.083, 7.449], [7.656, 3.997, 5.858], [1.135, 4.958, 9.922], [1.164, 9.407, 5.715], [3.706, 4.853, 8.049], [9.131, 0.048, 5.956], [4.779, 4.998, 9.264], [3.899, 6.18, 7.114], [8.027, 3.356, 10.231], [9.299, 10.493, 7.586], [7.898, 3.352, 11.851], [9.892, 0.545, 14.266], [8.145, 9.562, 12.752], [9.624, 7.906, 7.672], [1.167, 10.109, 10.788], [4.722, 5.726, 13.573], [10.204, 1.275, 12.91], [4.441, 10.064, 10.699], [0.422, 7.996, 5.307], [2.135, 0.627, 10.002], [5.852, 6.433, 11.173], [4.768, 6.517, 9.941], [3.931, 3.467, 7.217], [6.352, 2.299, 7.317], [4.395, 0.877, 6.406], [0.125, 0.099, 5.249], [2.744, 9.601, 5.456], [8.813, 8.749, 16.086], [1.453, 3.654, 12.549], [9.46, 7.758, 6.037], [2.147, 9.266, 11.801], [7.792, 2.586, 6.663], [8.871, 6.288, 5.817], [6.489, 2.895, 12.357], [8.993, 2.248, 12.464], [9.533, 7.082, 13.126], [8.246, 1.367, 5.674], [3.799, 9.562, 12.114], [8.867, 2.793, 7.875], [0.397, 4.747, 13.166], [2.251, 5.004, 8.748], [7.91, 5.144, 8.198], [8.449, 4.075, 15.918], [3.472, 9.816, 8.229], [0.178, 9.272, 9.72], [9.617, 4.422, 18.585], [5.766, 9.705, 18.549], [1.507, 9.675, 22.748], [5.585, 2.712, 18.301], [2.002, 2.924, 15.43], [4.937, 4.381, 16.464], [3.208, 6.296, 18.979], [6.749, 6.177, 22.75], [3.135, 9.483, 19.099], [5.738, 5.911, 18.776], [1.821, 7.924, 20.931], [9.564, 9.68, 22.698], [9.561, 6.184, 22.705], [0.432, 2.857, 18.854], [3.102, 2.767, 19.068], [5.602, 0.927, 22.319], [4.352, 4.434, 20.738], [8.194, 6.18, 21.229], [8.52, 9.88, 19.029], [4.791, 8.003, 18.685], [4.351, 0.927, 20.733], [7.077, 4.429, 20.935], [3.392, 4.515, 15.17], [7.076, 0.928, 20.934], [2.292, 6.161, 15.298], [4.307, 6.187, 22.696], [7.401, 2.953, 15.464], [2.888, 4.047, 13.111], [5.606, 4.428, 22.322], [1.888, 2.554, 17.522], [7.076, 7.929, 20.937], [4.345, 4.35, 18.526], [1.825, 0.927, 20.931], [9.604, 0.928, 20.744], [9.563, 2.678, 22.7], [6.75, 9.679, 22.751], [1.822, 4.431, 20.925], [2.939, 9.676, 21.215], [4.308, 9.68, 22.688], [9.608, 1.174, 18.682], [2.6, 9.765, 17.233], [0.359, 0.926, 22.326], [9.603, 4.431, 20.746], [5.601, 7.928, 22.323], [3.459, 1.147, 16.69], [0.36, 4.427, 22.326], [0.339, 5.941, 18.169], [0.357, 7.926, 22.329], [2.607, 4.503, 17.254], [1.506, 6.173, 22.749], [1.85, 10.169, 15.201], [1.506, 2.68, 22.742], [6.731, 7.642, 17.423], [6.298, 0.418, 16.094], [5.697, 2.335, 16.382], [2.942, 6.178, 21.217], [8.192, 9.679, 21.227], [4.309, 2.679, 22.687], [1.997, 6.599, 17.279], [6.75, 2.678, 22.746], [3.664, 8.039, 16.992], [8.896, 0.678, 16.876], [8.194, 2.678, 21.225], [10.283, 9.994, 15.96], [2.941, 2.68, 21.213], [0.898, 0.622, 17.566], [8.388, 2.7, 19.095], [9.604, 7.925, 20.745], [0.998, 8.475, 17.113], [2.904, 1.294, 14.647], [7.411, 9.663, 17.275], [4.351, 7.927, 20.735], [3.931, 0.252, 13.172], [6.869, 0.847, 13.728], [5.433, 0.976, 19.238], [4.572, 2.517, 14.649], [9.935, 7.591, 18.88], [10.46, 0.292, 11.613], [8.364, 6.199, 19.106], [8.767, 9.792, 11.014], [7.291, 6.905, 9.814], [4.94, 3.774, 12.849], [7.76, 5.0, 17.119], [10.033, 7.316, 10.283], [2.218, 6.78, 12.686]]}, "structure_after_r2SCAN": {"cell_angstrom": [10.5, 10.5, 28.0], "elements": "O O O O Si Si O Si Si Si Si O O Si O O O O Si O O O Si O O O Si Si O Si Si Si Si O O O O Si O O O Si O Si O O O O Si O O O O O O Si Si O Si O O O O O Si O O O O Si O O Hf O O O O O O O O O O O O O O Hf O Hf O Hf O O Hf O O O O O Hf Hf O Hf O O O O O Hf O Hf Hf Hf O Hf O Hf O Hf O O O O O O Hf Hf Hf O Hf O O O Hf Hf Hf O O O O Hf Hf O O Sr Li O Li O O Li Li Li O Li Sr", "tags": "1110011010111111010010010010010001010111011110111000001101001110101001011121111211222112221122121211212122222221122212121212111222121121211211121111111111111", "positions_angstrom": [[4.427, 8.434, 12.734], [9.819, 4.2, 16.7], [8.763, 5.499, 14.64], [1.158, 9.436, 7.327], [10.282, 9.322, 8.133], [8.21, 8.316, 12.469], [1.438, 3.868, 10.991], [3.871, 9.848, 6.641], [9.428, 5.763, 13.227], [7.702, 5.45, 6.592], [3.637, 0.318, 9.47], [3.396, 7.141, 10.422], [0.808, 6.405, 10.646], [7.238, 6.799, 18.039], [6.941, 7.626, 13.228], [8.507, 5.109, 12.06], [6.388, 6.367, 6.393], [1.263, 2.379, 13.101], [8.786, 3.986, 8.986], [4.925, 8.612, 6.471], [10.244, 4.546, 9.177], [4.45, 1.598, 8.962], [5.206, 7.167, 7.154], [8.291, 8.195, 10.841], [5.641, 7.363, 8.719], [8.546, 9.056, 5.553], [5.487, 7.127, 12.762], [4.771, 2.083, 7.449], [7.656, 3.997, 5.858], [1.111, 5.053, 9.896], [1.164, 9.407, 5.715], [3.706, 4.853, 8.049], [9.131, 0.048, 5.956], [4.767, 5.031, 9.281], [3.899, 6.18, 7.114], [8.018, 3.39, 10.24], [9.299, 10.493, 7.586], [7.996, 3.572, 11.854], [9.942, 0.846, 14.248], [8.198, 9.884, 12.721], [9.624, 7.906, 7.672], [1.146, 10.269, 10.769], [4.808, 6.004, 13.658], [10.341, 1.554, 12.905], [4.405, 10.165, 10.722], [0.422, 7.996, 5.307], [2.114, 0.72, 9.912], [5.816, 6.59, 11.206], [4.75, 6.554, 9.954], [3.931, 3.467, 7.217], [6.352, 2.299, 7.317], [4.395, 0.877, 6.406], [0.125, 0.099, 5.249], [2.744, 9.601, 5.456], [8.915, 9.276, 16.162], [1.489, 3.953, 12.597], [9.46, 7.758, 6.037], [2.116, 9.449, 11.806], [7.792, 2.586, 6.663], [8.871, 6.288, 5.817], [6.65, 3.114, 12.497], [9.19, 2.595, 12.47], [9.544, 7.375, 12.949], [8.246, 1.367, 5.674], [3.758, 9.809, 12.175], [8.867, 2.793, 7.875], [0.399, 5.043, 13.169], [2.251, 5.004, 8.748], [7.91, 5.144, 8.198], [8.461, 4.607, 15.95], [3.472, 9.816, 8.229], [0.152, 9.394, 9.736], [9.73, 5.032, 18.605], [5.919, 10.268, 18.677], [1.641, 10.295, 22.784], [5.704, 3.271, 18.362], [2.089, 3.414, 15.458], [5.004, 4.844, 16.482], [3.321, 6.89, 18.991], [6.884, 6.796, 22.787], [3.268, 10.074, 19.135], [5.846, 6.486, 18.801], [1.956, 8.544, 20.967], [9.699, 10.3, 22.734], [9.695, 6.804, 22.742], [0.55, 3.481, 18.839], [3.216, 3.367, 19.103], [5.736, 1.547, 22.356], [4.486, 5.054, 20.774], [8.328, 6.8, 21.265], [8.667, 10.487, 19.082], [4.903, 8.58, 18.732], [4.486, 1.547, 20.769], [7.212, 5.049, 20.971], [3.474, 5.01, 15.181], [7.211, 1.548, 20.971], [2.398, 6.678, 15.277], [4.442, 6.807, 22.732], [7.452, 3.415, 15.599], [2.902, 4.446, 13.119], [5.74, 5.048, 22.359], [2.016, 3.117, 17.562], [7.21, 8.548, 20.974], [4.468, 4.916, 18.561], [1.959, 1.547, 20.967], [9.738, 1.548, 20.781], [9.698, 3.298, 22.736], [6.885, 10.298, 22.787], [1.956, 5.051, 20.961], [3.074, 10.296, 21.251], [4.443, 10.299, 22.724], [9.738, 1.783, 18.72], [2.728, 10.335, 17.289], [0.493, 1.546, 22.362], [9.737, 5.051, 20.782], [5.736, 8.548, 22.36], [3.607, 1.695, 16.713], [0.494, 5.047, 22.363], [0.476, 6.531, 18.193], [0.491, 8.545, 22.365], [2.71, 5.071, 17.265], [1.64, 6.793, 22.785], [1.922, 10.727, 15.287], [1.641, 3.3, 22.778], [6.806, 8.23, 17.451], [6.39, 0.902, 16.196], [5.706, 2.798, 16.46], [3.076, 6.798, 21.254], [8.326, 10.298, 21.263], [4.443, 3.299, 22.723], [2.13, 7.151, 17.285], [6.885, 3.298, 22.783], [3.78, 8.623, 17.018], [9.03, 1.23, 16.907], [8.328, 3.298, 21.262], [10.406, 10.491, 16.072], [3.075, 3.3, 21.249], [1.031, 1.192, 17.664], [8.518, 3.311, 19.119], [9.738, 8.545, 20.781], [1.11, 9.035, 17.177], [3.001, 1.784, 14.65], [7.53, 10.21, 17.384], [4.485, 8.547, 20.771], [3.826, 0.545, 13.165], [7.317, 1.226, 14.014], [5.675, 1.564, 19.37], [4.662, 2.966, 14.639], [10.124, 8.199, 18.916], [10.524, 0.578, 11.591], [8.469, 6.789, 19.106], [8.666, 10.146, 10.948], [7.239, 7.108, 9.88], [5.112, 3.981, 13.027], [7.796, 5.628, 17.065], [9.965, 7.519, 10.479], [2.201, 6.997, 12.603]]}, "run_times": ["melt and quench of 2 cells with the learned potential PET-MAD, 64 runs (157 atoms): 3,216 to 5,076 s each on 4 vCPUs (AMD EPYC).", "r²SCAN relaxation, 128 runs (157 atoms): 80 to 782 s each on 16 vCPUs (AMD EPYC, Intel Xeon).", "HSE06 single point, 4 runs (157 atoms): 375 to 654 s each on 16 vCPUs (AMD EPYC)."]}